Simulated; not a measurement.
{"formula": "Li4Pt", "space_group": "I4/m", "property": "orbital make-up of the electronic states", "method": {"name": "r²SCAN, with Löwdin's projections of the states", "program": "our DFT code", "known_error": "In our tests on 61 crystals, our DFT code and VASP agreed within 0.05 eV on a centre and 1 point on a share nine times in ten, but another choice of orbitals often changes a share by 10 to 60% of itself, and typically moves a centre by 0.1 eV, or by 0.3 for an early metal's d and 0.7 for a metal's p."}, "notes": ["Our DFT code projects the states on free atoms' orbitals, made orthogonal by Löwdin's method, and our own script averages over energy, so counts and shares are approximate.", "A shell's centre is the mean energy of the middle 80% of its filled states, over all its element's atoms, and its marks are the means around their 10% and 90% points. Its count includes its share of the bonds, so a formally empty shell has one too.", "Energies are from the Fermi level, and states are counted down to −12 eV. A shell may have gaps between its marks, so its centre is a mean and needn't be a level. Weight in a distant band can pull a mark far out, and the centre too.", "Densities of states are of both spins, and are converged to about 5%, except beside narrow peaks and in dips. Those at the Fermi level are averaged over about 0.1 eV, so beside a steep edge they take in its tail.", "These states are calculated without spin–orbit coupling, which would split Pt 5d."], "caution": "Some of these results are doubtful; see the notes after them.", "values": {"filled_shells": {"Pt 5d": {"electrons_per_atom": 9.5, "centre_eV": -2.65, "lower_mark_eV": -3.1, "upper_mark_eV": -2.2}}, "states_at_the_fermi_level_per_eV_per_atom": 0.25, "mean_states_per_eV_per_atom_in_ranges_from_the_fermi_level": {"−1.5 to 0 eV": 0.24, "−0.3 to 0 eV": 0.23, "0 to 0.3 eV": 0.29, "0 to 1.5 eV": 0.31}, "shares_at_the_fermi_level_percent": {"Pt 5d": 9, "the rest": 91}, "states_at_the_fermi_level_per_eV_per_atom_of_its_element": {"Pt 5d": 0.11}}, "structure": {"cell": {"a": 6.003, "c": 4.048}, "sites": [["Li", "8h", 0.2167, 0.3883, 0], ["Pt", "2a", 0, 0, 0]], "relaxed_in": "r²SCAN", "starting_structure": "a calculated one from the Alexandria database"}, "ground_state": {"method": "r²SCAN", "program": "our DFT code", "energy_above_hull_meV_per_atom": 12, "magnetic_order": "none"}, "notes_on_the_results": {"notes": ["Within 1.5 eV of the Fermi level the density of states, per eV and atom and averaged over about 0.1 eV, is highest (0.39) at −0.85 eV. It stays above half of that from −1.23 to −0.43 eV. Within 1.5 eV of the Fermi level it is lowest (0.098) at the lower end of that range.", "The rest of the states lies in shells that aren't named, such as most elements' outer s, or in no orbital, as between the atoms. At the Fermi level it is so large that the named shells are a poor description. Most metals' empty p shells aren't projected on, so their neighbours' counts and shares take in part of that weight."]}, "run_times": {"this_property": ["Our DFT code, r²SCAN single point with density of states (5 atoms, 11×11×11 k-mesh, 20×20×20 k-mesh for the density of states): 14 s on 16 vCPUs (Intel Xeon)."]}}